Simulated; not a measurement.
{"formula": "Ag3ZrF7", "space_group": "Cm", "property": "quasiparticle band gap", "method": {"name": "G₀W₀ from r²SCAN with the DFT code's correction for the incomplete basis, without phonons or spin–orbit coupling, but for the values that name the coupling", "program": "The DFT code, with the basis correction from", "known_error": "In our tests on 29 compounds of Ag, G₀W₀ from r²SCAN with the basis correction and the self-energy's diagonal alone missed 16 measured band gaps by 0.2 eV on average (by 7% in the median) and by 0.4 at worst, and was too wide in 4 and too narrow in 12. It lay from 0.27 eV below to 0.70 eV above the 13 measured optical gaps, which excitons can lower, and differed from them by 9% in the median. Spin–orbit coupling was included in those tests. We have no test on halides of early transition metals."}, "notes": ["For the gap with spin–orbit coupling, each band edge is moved as the coupling moves it in r²SCAN.", "Excitons absorb light below this gap: in our calculations on halides by 0.1 eV in a network with a narrow gap, as in PbI₂, and by 0.5 to 2.3 eV where the gap is wide or the complexes are separate, as in NaCl, LiF and Cs₂TiBr₆.", "Coordinates of k are in the reciprocal axes of the conventional cell."], "caution": "Some of these results are doubtful; see the notes after them.", "values": {"band_gap_eV": 4.85, "gap_type": "indirect, but nearly direct", "valence_top_at": "zone-boundary point k = (0.5, 0.5, −0.5)", "conduction_bottom_at": "Γ", "least_direct_gap_eV": 4.86, "least_direct_gap_at": "Γ", "numerical_error_eV": 0.31, "quasiparticle_weight_at_valence_top": 0.76, "quasiparticle_weight_at_conduction_bottom": 0.83, "gap_between_the_same_states_in_r²SCAN_eV": 2.16, "gap_between_the_same_states_with_bare_exchange_eV": 12.3, "band_gap_with_spin_orbit_eV": 4.77, "least_direct_gap_with_spin_orbit_eV": 4.79}, "structure": {"cell": {"a": 7.73, "b": 7.612, "c": 6.272, "beta": 119.99}, "sites": [["Ag", "2a", 0, 0, 0], ["Ag", "4b", 0.0103, 0.214, 0.6062], ["Zr", "2a", 0.5563, 0, 0.1073], ["F", "2a", 0.3392, 0, 0.2043], ["F", "2a", 0.6304, 0, 0.8292], ["F", "2a", 0.8697, 0, 0.2804], ["F", "4b", 0.1453, 0.2884, 0.338], ["F", "4b", 0.3651, 0.1892, 0.8626]], "relaxed_in": "r²SCAN", "starting_structure": "a calculated one from the Alexandria database"}, "ground_state": {"method": "r²SCAN", "program": "dft", "energy_above_hull_meV_per_atom": 15, "band_gap_eV": 2.11, "magnetic_order": "none"}, "notes_on_the_results": {"notes": ["Other k-points, in another valley or along a flat band, lie so near an edge in energy that whether the gap is direct is too close to tell. Taken at face value, the valence band is 0.01 eV lower at Γ than at the zone-boundary point k = (0.5, 0.5, −0.5).", "In r²SCAN the valence-band top is at the zone-boundary point k = (0, 1, 0), where G₀W₀'s band is too near its own top to tell which is higher.", "On 32 k-points, with the screening and the empty bands cut off at 100 eV, G₀W₀'s gap is an unconverged 4.09 eV between the final edge states. Extrapolating the mesh, from 16 and 32 points, changes that by −0.01 eV. The DFT code's own correction for the incomplete basis, taken from two further runs on that finer mesh, one without it and one with it and with the program's own choice of bands and screening cutoff, changes it by +0.77 eV. An edge lies between the mesh's points, where the correction is interpolated. The numerical error is about ±0.31 eV, mostly from the basis. The basis's share of that error isn't measured for this crystal, but is taken as 40% of the correction, and at least 0.25 eV.", "G₀W₀ more than doubles r²SCAN's gap, so it depends more than usual on that start. In our tests on 14 such crystals (with an extrapolated basis), a start from HSE06 gave 0.1 to 1.3 eV more, with a median of 0.45.", "The compact d levels of Ag converge very slowly with the basis in GW, so where they form a band edge, the gap rests on the DFT code's correction for that basis, and may be off by a few tenths of an eV.", "As is usual, this G₀W₀ takes only the self-energy's diagonal, and linearises the quasiparticle equation. The weights Z are from the runs without the basis correction.", "The DFT code gives the quasiparticle levels and their correction for the basis, and our own scripts extrapolate them in k-points and interpolate them onto a denser mesh of k-points."]}, "run_times": {"this_property": ["G₀W₀@r²SCAN quasiparticle energies with their ground state (11 atoms, 16 k-points, 422 bands, 100 eV screening cutoff): 36 s on 4 vCPUs (Intel Xeon).", "G₀W₀@r²SCAN quasiparticle energies with their ground state (11 atoms, 32 k-points, 422 bands, 100 eV screening cutoff): 54 s on 16 vCPUs (Intel Xeon).", "r²SCAN single point with band energies, 2 runs (11 atoms, 60 k-points): 7 s (bands at 1 k-point) and 11 s (bands at 12 k-points) on 4 vCPUs (Intel Xeon).", "G₀W₀@r²SCAN quasiparticle energies without the basis correction, with their ground state (11 atoms, 32 k-points, 422 bands, 100 eV screening cutoff): 2.3 min on 4 vCPUs (Intel Xeon).", "G₀W₀@r²SCAN quasiparticle energies with the basis correction, with their ground state (11 atoms, 32 k-points, 294 bands, 101 eV screening cutoff): 2.3 min on 4 vCPUs (Intel Xeon).", "r²SCAN+SOC single point with band energies (11 atoms, 60 k-points, with a search for the band edges over many further k-points): 8 s on 16 vCPUs (AMD EPYC).", "Together these used 38 vCPU-minutes."]}}